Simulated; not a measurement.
{"formula": "NaFe2(SO3)2(OH)·H2O", "space_group": "P-1", "property": "effective masses", "method": {"name": "r²SCAN+U+rVV10 without spin–orbit coupling or phonons, as the bare bands' conductivity masses, averaged over each edge's carriers at 300 K", "program": "The DFT code and BoltzTraP2 26.3.1"}, "notes": ["A carrier's mass is the harmonic mean over directions.", "The distance to the next band is the least at one k-point, among the states within 0.1 eV of the edge.", "A density-of-states mass is that of one band with both spins which would hold as many carriers.", "The moments are held in their order, which a real crystal may have lost at 300 K. Another order, even of nearly the same energy, can halve or double a heavy mass.", "Values are capped at 50 mₑ. A heavier mass is only rough, and the interpolation's noise can make it far too light.", "These masses can depend strongly on the U, and with the same U two codes differed by a quarter in one of our tests. Real carriers in such a crystal may hop as small polarons, which are left out.", "Coordinates of k are in the reciprocal axes of the conventional cell.", "The remaining notes are on the crystal's structure and ground state.", "In our tests on oxides, the gap in r²SCAN with a U missed measured ones by 0.5 eV on average, and was about as often too wide as too narrow.", "r²SCAN+U+rVV10 can choose the wrong magnetic order, or give one to a crystal that really has none."], "caution": "Some of these results are doubtful; see the notes after them.", "structure": {"cell": {"a": 6.304, "b": 7.754, "c": 8.967, "alpha": 101.59, "beta": 109.39, "gamma": 111.32}, "sites": [["Na", "2i", 0.0756, 0.1849, 0.4177], ["Fe", "1a", 0, 0, 0], ["Fe", "1d", 0.5, 0, 0], ["Fe", "2i", 0.3156, 0.8302, 0.309], ["H", "2i", 0.0574, 0.5567, 0.7694], ["H", "2i", 0.1056, 0.7124, 0.9924], ["H", "2i", 0.1948, 0.4449, 0.233], ["S", "2i", 0.2563, 0.2546, 0.8005], ["S", "2i", 0.4323, 0.6897, 0.6474], ["O", "2i", 0.0118, 0.8373, 0.3482], ["O", "2i", 0.0831, 0.5063, 0.2026], ["O", "2i", 0.2032, 0.8518, 0.0683], ["O", "2i", 0.2351, 0.0771, 0.8624], ["O", "2i", 0.2907, 0.2571, 0.2421], ["O", "2i", 0.3208, 0.7345, 0.7694], ["O", "2i", 0.4166, 0.2591, 0.7055], ["O", "2i", 0.4592, 0.8535, 0.5706]], "relaxed_in": "r²SCAN+U+rVV10 (U = 2.5 eV on Fe)", "starting_structure": "a calculated one from the Materials Project"}, "values": {"electron_mass_mₑ": 5.2, "electron_masses_by_direction_mₑ": {"along a": 1.7, "at 21° from b": "over 50", "normal to the ab plane": "over 50"}, "electron_mass_within_layers_mₑ": 3.5, "electron_density_of_states_mass_mₑ": 6.2, "effective_density_of_conduction_states_at_300_K_per_cm3": 3.9e+20, "conduction_bottom_at": "zone-boundary point k = (0, 0.5, −0.5)", "distance_to_the_next_conduction_band_of_its_spin_eV": 0.11, "distance_to_the_conduction_bottom_of_the_other_spin_eV": 0.4, "hole_mass_mₑ": 26, "hole_masses_by_direction_mₑ": {"at 4° from [111]": 10, "at 12° from [11−1]": "over 50", "at 18° from [1−10]": "over 50"}, "hole_mass_within_layers_mₑ": 33, "hole_density_of_states_mass_mₑ": 9.4, "effective_density_of_valence_states_at_300_K_per_cm3": 7.3e+20, "valence_top_at": "zone-boundary point k = (0, 0.5, −0.5)", "distance_to_the_next_valence_band_of_its_spin_eV": 0.13, "distance_to_the_valence_top_of_the_other_spin_eV": 0.32}, "ground_state": {"method": "r²SCAN+U+rVV10", "program": "dft", "energy_above_hull_meV_per_atom": 73, "magnetic_order": "ferrimagnetic"}, "notes_on_the_results": {"notes": ["Electrons, whose edge lies at the zone-boundary point k = (0, 0.5, −0.5): 1.74 mₑ along a, 170 at 21° from b and 3900 normal to the ab plane, with a harmonic mean of 5.18. Within the layers the mass runs from 1.74 mₑ along a to 970 at 19° from c, with a harmonic mean of 3.48, or 3.37 with the heavier counted as 50. Their density-of-states mass, that of one band with both spins which would hold as many carriers as all their valleys do, is 6.22 mₑ. At the edge's own wavevector, the next band of its spin lies 0.22 eV higher. Among the states within 0.1 eV of the edge, that vertical distance falls to about 0.11 eV. The other spin's edge lies about 0.40 eV higher.", "Holes, whose edge lies at the zone-boundary point k = (0, 0.5, −0.5): 10.5 mₑ at 4° from [111], 57 at 12° from [11−1] and 370 at 18° from [1−10], with a harmonic mean of 25.9. Within the layers the mass runs from 18.2 mₑ at 16° from c to 200 at 3° from a, with a harmonic mean of 33.3, or 26.7 with the heavier counted as 50. Their density-of-states mass, that of one band with both spins which would hold as many carriers as all their valleys do, is 9.43 mₑ. At the edge's own wavevector, the next band of its spin lies 0.34 eV lower. Among the states within 0.1 eV of the edge, that vertical distance falls to about 0.13 eV. The other spin's edge lies about 0.32 eV lower.", "The remaining notes are on the crystal's structure and ground state.", "One compound that might be among its lowest competing phases, Fe₇S₈ (from the Materials Project, space group P3_121, with 45 atoms in its primitive cell), went uncalculated, so the energy above the hull may be too low.", "Its opposed Fe moments are equal, as in an antiferromagnet, and it counts as ferrimagnetic only because no symmetry relates their sites."], "on_the_method": {"known_error": "We have no test on magnets or on bands as narrow as its electrons' and holes', whose masses depend strongly on the functional and the U, and whose real carriers often hop as small polarons."}}, "run_times": {"this_property": ["r²SCAN+U+rVV10 single point with band energies, 4 runs (32 atoms, 120 k-points, spin-polarised): from 48 s (bands at 88 k-points) to 1.7 min (bands at 320 k-points) on 16 vCPUs (AMD EPYC), summing to 5.2 min.", "BoltzTraP2, band interpolation and Boltzmann transport (32 atoms, 10 bands, 350 irreducible k-points): 6 s on 4 vCPUs (AMD EPYC).", "Together these used 83 vCPU-minutes."]}}